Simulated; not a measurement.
{"formula": "RbNaUCl6", "space_group": "P-31c", "property": "effective masses", "method": {"name": "r²SCAN+U without spin–orbit coupling or phonons, as the bare bands' conductivity masses, averaged over each edge's carriers at 300 K", "program": "The DFT code and BoltzTraP2 26.3.1"}, "notes": ["A carrier's mass is the harmonic mean over directions.", "The distance to the next band is the least at one k-point, among the states within 0.1 eV of the edge.", "A density-of-states mass is that of one band with both spins which would hold as many carriers.", "The moments are held in their order, which a real crystal may have lost at 300 K. Another order, even of nearly the same energy, can halve or double a heavy mass.", "Values are capped at 50 mₑ. A heavier mass is only rough, and the interpolation's noise can make it far too light.", "These masses can depend strongly on the U, and with the same U two codes differed by a quarter in one of our tests. Real carriers in such a crystal may hop as small polarons, which are left out.", "In reality an actinide's 5f bands are much changed by spin–orbit coupling and by correlation, which are left out, so the figures for any edge that is made of them are only a rough guide.", "Coordinates of k are in the reciprocal axes of the conventional cell.", "The remaining notes are on the crystal's structure and ground state.", "The ground state's moments on uranium are the spins alone, without the orbital moments that spin–orbit coupling brings. The real moments on uranium, and their order, may be quite different, or they may vanish.", "In our tests on UO₂, CeO₂ and CeF₃, the gap in r²SCAN+U was about 1 to 3 eV too narrow (against the measured gaps in Chen and Kaltsoyannis, J. Phys. Chem. C 126, 11426, 2022; Lukens et al., Chemical Science, 2023; and Itoh et al., Journal of Luminescence, 2009).", "With spin–orbit coupling a gap in r²SCAN+U is usually too narrow, so it needn't be nearer the real one than the gap without.", "r²SCAN+U can choose the wrong magnetic order, or give one to a crystal that really has none."], "caution": "Some of these results are doubtful; see the notes after them.", "structure": {"cell": {"a": 7.103, "c": 14.207}, "sites": [["Rb", "2b", 0, 0, 0], ["Na", "2c", "1/3", "2/3", 0.25], ["U", "2d", "2/3", "1/3", 0.25], ["Cl", "12i", 0.018, 0.3778, 0.6422]], "relaxed_in": "r²SCAN+U (U = 1 eV on uranium)", "starting_structure": "a calculated one from the Alexandria database"}, "values": {"electron_mass_mₑ": "over 50", "electron_masses_by_direction_mₑ": {"in the ab plane": "over 50", "along c": "over 50"}, "electron_density_of_states_mass_mₑ": 19, "effective_density_of_conduction_states_at_300_K_per_cm3": 2e+21, "conduction_bottom_at": "M", "distance_to_the_next_conduction_band_of_its_spin_eV": 0.0, "distance_to_the_conduction_bottom_of_the_other_spin_eV": 0.91, "hole_mass_mₑ": "over 50", "hole_masses_by_direction_mₑ": {"in the ab plane": 41, "along c": "over 50"}, "hole_density_of_states_mass_mₑ": 17, "effective_density_of_valence_states_at_300_K_per_cm3": 1.8e+21, "valence_top_at": "near k = (0.62, −0.25, 0.12)", "distance_to_the_next_valence_band_of_its_spin_eV": 0.0, "distance_to_the_valence_top_of_the_other_spin_eV": 1.57}, "ground_state": {"method": "r²SCAN+U", "program": "dft", "energy_above_hull_meV_per_atom": 0, "magnetic_order": "ferromagnetic", "kind_of_order_is_decided_in_this_method": false}, "notes_on_the_results": {"notes": ["Electrons, whose edge lies at M: 56 mₑ in the ab plane and 510 along c, with a harmonic mean of 80. Their density-of-states mass, that of one band with both spins which would hold as many carriers as all their valleys do, is 18.8 mₑ. At the edge's own wavevector, the next band of its spin lies 0.02 eV higher. Among the states within 0.1 eV of the edge, that vertical distance falls to zero. The other spin's edge lies about 0.91 eV higher.", "The valence band comes within 0.02 eV of its top at M too.", "Holes, whose edge lies at a point near k = (0.62, −0.25, 0.12): 41.4 mₑ in the ab plane and 770 along c, with a harmonic mean of 60. Their band comes within 0.02 eV of that edge at M, where the gap counts as direct. Their density-of-states mass, that of one band with both spins which would hold as many carriers as all their valleys do, is 17.0 mₑ. Two bands of one spin meet at the edge, to within 5 meV. The other spin's edge lies about 1.57 eV lower.", "The gap of these bands, 1.93 eV, is well under HSE06's, 3.33, so their edges may be other states than the real ones, or have other shapes.", "The remaining notes are on the crystal's structure and ground state.", "The magnetic order is undecided, since the lowest states are too close to rank with confidence. The spins lie 7.1 Å or more apart and hardly couple, so they would be paramagnetic at all but the lowest temperatures."], "on_the_method": {"known_error": "We have no test on magnets or on bands as narrow as its electrons' and holes', whose masses depend strongly on the functional and the U, and whose real carriers often hop as small polarons."}}, "run_times": {"this_property": ["r²SCAN+U single point with band energies, 5 runs (18 atoms, 75 k-points, spin-polarised): from 16 s (bands at 1 k-point) to 4.1 min (bands at 320 k-points) on 16 vCPUs, summing to 7.3 min.", "BoltzTraP2, band interpolation and Boltzmann transport (18 atoms, 8 bands, 17 irreducible k-points): 3 s on 4 vCPUs (Intel Xeon).", "Together these used 1.9 vCPU-hours."]}}